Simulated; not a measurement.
{"formula": "KPuSnCl6", "space_group": "P4_2nm", "property": "Bader charges", "method": {"name": "r²SCAN+U (U = 1 eV on Pu), with Bader's analysis of the density", "program": "our DFT code", "known_error": "In our tests on over 100 crystals, our DFT code's and VASP's mean charges of an element differed by 0.01 e in the median, and by about 0.3 e at most, in perchlorates, where our DFT code's match a calculation with all the electrons."}, "notes": ["A Bader charge is not an oxidation state: in a salt it's usually smaller, and in an alloy it also counts how the atoms share the space.", "Our own script averages the atoms' charges, and gives any maximum of the density on a bond between two like atoms of a non-metal or metalloid to those atoms.", "The values leave out spin–orbit coupling.", "The remaining notes are on the crystal's structure and ground state.", "With spin–orbit coupling a gap in r²SCAN+U is usually too narrow, so it needn't be nearer the real one than the gap without.", "r²SCAN+U can choose the wrong magnetic order, or give one to a crystal that really has none."], "caution": "The crystal's structure or ground state is in some doubt; see the notes after the results.", "values": {"mean_charges_e": {"K": 0.87, "Pu": 2.08, "Sn": 1.39, "Cl": -0.72}, "mean_basin_volumes_Å3": {"K": 21.2, "Pu": 20.9, "Sn": 23.1, "Cl": 36.2}}, "structure": {"cell": {"a": 6.73, "c": 13.192}, "sites": [["K", "2a", 0, 0, 0], ["Pu", "2a", 0, 0, 0.3343], ["Sn", "2a", 0, 0, 0.6687], ["Cl", "4c", 0.1815, 0.1815, 0.4942], ["Cl", "4c", 0.2009, 0.2009, 0.1855], ["Cl", "4c", 0.21, 0.21, 0.8209]], "relaxed_in": "r²SCAN+U (U = 1 eV on Pu)", "starting_structure": "a calculated one from the Alexandria database"}, "ground_state": {"method": "r²SCAN+U", "program": "our DFT code", "energy_above_hull_meV_per_atom": 53, "magnetic_order": "ferromagnetic", "kind_of_order_is_decided_in_this_method": false}, "notes_on_the_results": {"notes": ["The basins leave out 5% of the cell, where the density is under 0.001 electrons per bohr³.", "The remaining notes are on the crystal's structure and ground state.", "The ground state's moments on plutonium are the spins alone, without the orbital moments that spin–orbit coupling brings. The real moments on plutonium, and their order, may be quite different, or they may vanish.", "The magnetic order is undecided, since the lowest states are too close to rank with confidence."]}, "run_times": {"this_property": ["Our DFT code, r²SCAN+U single point with Bader charges (18 atoms, 64 k-points, spin-polarised): 29 s on 16 vCPUs (AMD EPYC)."]}}